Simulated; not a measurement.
{"formula": "MnRuRhSb", "space_group": "F-43m", "property": "vacancy", "of": {"defect": "Sb vacancy", "charge": 0}, "method": {"name": "r²SCAN supercell, relaxed in a fixed cell", "program": "dft", "known_error": "In 25 pure metals the vacancy's energy was 0.3 eV from the measured one on average and up to 1.1 eV off; no alloy or metallic compound was checked, and of magnetic compounds only two oxides, whose O vacancies were 0.3 and 0.9 eV too high."}, "notes": ["It is in a ferromagnetic supercell of 64 atoms that repeats every 10.8 Å.", "In the compound the chemical potential of Sb is at most its element's, and wherever it is lower, the vacancy costs less by as much.", "The values leave out spin–orbit coupling.", "The remaining notes are on the crystal's structure and ground state.", "r²SCAN can give a metal moments that are too large, or that the real one lacks, and can choose the wrong order."], "values": {"formation_energy_with_its_atom_put_in_its_element_eV": 2.59, "the_same_with_no_atom_moved_eV": 2.9, "element_as": "rhombohedral Sb (space group R-3m)", "change_of_net_moment_muB": -4.6}, "structure": {"cell": {"a": 6.238}, "sites": [["Mn", "4a", 0, 0, 0], ["Ru", "4c", 0.25, 0.25, 0.25], ["Rh", "4d", 0.75, 0.75, 0.75], ["Sb", "4b", 0.5, 0.5, 0.5]], "relaxed_in": "r²SCAN", "starting_structure": "a calculated one from the Alexandria database"}, "ground_state": {"method": "r²SCAN", "program": "dft", "energy_above_hull_meV_per_atom": 16, "magnetic_order": "ferromagnetic"}, "notes_on_the_results": {"notes": ["Relaxing moves the nearest atoms: 4 Ru by 0.03 Å outwards; 4 Rh by 0.01 Å inwards; 6 Mn by 0.09 Å inwards.", "A learned potential (PET-OMat) gave DFT its first guess, and found no other low minimum by pushing the atoms around this vacancy."]}, "run_times": {"this_property": ["The learned potential PET-OMat, relaxations of a supercell with a vacancy (63 atoms, 1 defect position): 32 s on 16 vCPUs (AMD EPYC).", "r²SCAN relaxation in a fixed cell, 2 runs (3×3×3 k-mesh, spin-polarised): 55 s (64 atoms, 3 steps) and 85 s (63 atoms, 4 steps) on 16 vCPUs.", "r²SCAN single point, 2 runs (4 atoms, spin-polarised): 10 s (432 k-points) and 12 s (3,456 k-points) on 4 vCPUs.", "r²SCAN single point, 2 runs (63 atoms, spin-polarised): 62 s (3×3×3 k-mesh) and 3.1 min (6×6×6 k-mesh) on 16 vCPUs.", "Together these used 1.9 vCPU-hours.", "Its runs, timed or not, include those on the perfect crystal, but not any shared ones behind its element's energy."]}}